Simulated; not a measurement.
{"formula": "Ca4ZnO5", "space_group": "I4", "property": "orbital make-up of the electronic states", "method": {"name": "r²SCAN, with Löwdin's projections of the states", "program": "our DFT code", "known_error": "In our tests on 61 crystals, our DFT code and VASP agreed within 0.05 eV on a centre and 1 point on a share nine times in ten, but another choice of orbitals often changes a share by 10 to 60% of itself, and typically moves a centre by 0.1 eV, or by 0.3 for an early metal's d and 0.7 for a metal's p."}, "notes": ["Our DFT code projects the states on free atoms' orbitals, made orthogonal by Löwdin's method, and our own script averages over energy, so counts and shares are approximate.", "A shell's centre is the mean energy of the middle 80% of its filled states, over all its element's atoms, and its marks are the means around their 10% and 90% points. Its count includes its share of the bonds, so a formally empty shell has one too.", "What a shell has below the lowest energy that is counted, as in the 2s bands of N, O and F, is left out, so its count can be short.", "In our tests against measurement (in arXiv:1505.05245 and arXiv:2007.11150), r²SCAN put the d states of Zn and Cd 1.6 to 3.2 eV too high.", "Energies are from the valence-band top, and states are counted down to −12 eV, or −17 for Zn 3d. A shell may have gaps between its marks, so its centre is a mean and needn't be a level. Weight in a distant band can pull a mark far out, and the centre too.", "The shares of the highest filled and the lowest empty state are means over any states that are degenerate with them. Those within 0.3 eV can differ, since a flatter band nearby can outweigh that state.", "The empty d shell of Ca is projected on for the shares, and not for the counts.", "The d shell of Ca is wide enough to take in part of the neighbours' states, so its weight in the filled states can be too high.", "The remaining notes are on the crystal's structure and ground state.", "The gap in r²SCAN is typically 20 to 30% too narrow, by our tests."], "caution": "Some of these results are doubtful; see the notes after them.", "values": {"filled_shells": {"Zn 3d": {"electrons_per_atom": 10.0, "centre_eV": -4.52, "lower_mark_eV": -4.7, "upper_mark_eV": -3.5}, "O 2p": {"electrons_per_atom": 5.4, "centre_eV": -1.19, "lower_mark_eV": -2.6, "upper_mark_eV": -0.3}}, "shares_within_0.3_eV_of_the_valence_band_top_percent": {"O 2p": 86, "Zn 3d": 7, "Ca 3d": 4, "the rest": 3}, "shares_within_0.3_eV_of_the_conduction_band_bottom_percent": {"O 2p": 11, "Ca 3d": 3, "the rest": 86}, "shares_of_the_highest_filled_state_percent": {"O 2p": 84, "Zn 3d": 11, "Ca 3d": 3, "the rest": 2}, "shares_of_the_lowest_empty_state_percent": {"O 2p": 8, "Ca 3d": 2, "the rest": 90}}, "structure": {"cell": {"a": 7.385, "c": 4.776}, "sites": [["Ca", "8c", 0.1011, 0.2965, 0], ["Zn", "2a", 0, 0, 0.4659], ["O", "2a", 0, 0, 0.0358], ["O", "8c", 0.0942, 0.2891, 0.5036]], "relaxed_in": "r²SCAN", "starting_structure": "a calculated one from the Alexandria database"}, "ground_state": {"method": "r²SCAN", "program": "our DFT code", "energy_above_hull_meV_per_atom": 61, "magnetic_order": "none"}, "notes_on_the_results": {"notes": ["The rest of the states lies in shells that aren't named, such as most elements' outer s, or in no orbital, as between the atoms. At the conduction-band bottom it is so large that the named shells are a poor description. Most metals' empty p shells aren't projected on, so their neighbours' counts and shares take in part of that weight."]}, "run_times": {"this_property": ["Our DFT code, r²SCAN single point with density of states, 2 runs (10 atoms, 6×6×6 k-mesh, 14×14×14 k-mesh for the density of states): 23 to 24 s each on 16 vCPUs (AMD EPYC).", "Of these, the runs added for the analysis of the shells (methods run: r²SCAN) used 6.4 vCPU-minutes.", "Of these, the runs added for the analysis of the band edges (methods run: r²SCAN) used 6.1 vCPU-minutes.", "A calculation may also rest on runs that weren't added for it."]}}